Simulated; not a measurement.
{"formula": "SrV4O8", "space_group": "C2/m", "property": "lattice thermal conductivity", "of": {"temperature_K": 300}, "method": {"name": "harmonic phonons by finite displacements in r²SCAN+U", "program": "Our DFT code for the forces and phonopy 4.13 for the interpolation, with our own scripts for the force constants and sums", "known_error": "In our tests of r²SCAN, 11 of 136 crystals with a measured structure had an imaginary mode, and in 7 crystals whose lowest mode was at 20i to 73i cm⁻¹, VASP's lay within 9 cm⁻¹ of it."}, "notes": ["Wavevectors q are in the reciprocal axes of the conventional cell.", "The remaining notes are on the crystal's structure and ground state.", "In our tests on oxides, the gap in r²SCAN with a U missed measured ones by 0.5 eV on average, and was about as often too wide as too narrow.", "r²SCAN+U can choose the wrong magnetic order, or give one to a crystal that really has none."], "caution": "Some of these results are doubtful; see the notes after them.", "values": {"conductivity_W_per_m_K": null}, "structure": {"cell": {"a": 10.041, "b": 5.935, "c": 7.797, "beta": 130.36}, "sites": [["Sr", "2a", 0, 0, 0], ["V", "4h", 0, 0.2411, 0.5], ["V", "4i", 0.2768, 0, 0.5356], ["O", "4i", 0.0113, 0, 0.3363], ["O", "4i", 0.5048, 0, 0.6776], ["O", "8j", 0.2409, 0.2434, 0.326]], "relaxed_in": "r²SCAN+U (U = 1 eV on V)", "starting_structure": "a calculated one from the Alexandria database"}, "ground_state": {"method": "r²SCAN+U", "program": "our DFT code", "energy_above_hull_meV_per_atom": 86, "magnetic_order": "ferromagnetic", "kind_of_order_is_decided_in_this_method": false}, "notes_on_the_results": {"notes": ["No conductivity was calculated, since the Boltzmann equation needs every phonon to be real.", "There are imaginary modes at 4 of the 6 wavevectors that were calculated. The lowest calculated mode is 161i cm⁻¹ at q = (1, 0, 1/2). It has 73% of its kinetic energy on V and 26% on O, and moves the atoms mostly along b. So the crystal would distort at 0 K, unless zero-point motion prevents it. Heat can make such a structure stable, which harmonic phonons can't show.", "The remaining notes are on the crystal's structure and ground state.", "The magnetic order is undecided, since the lowest states are too close to rank with confidence."]}, "run_times": {"this_property": ["Our DFT code, r²SCAN+U single point, 106 runs (spin-polarised): from 24 s (13 atoms, 360 k-points) to 5.3 min (26 atoms, 180 k-points) on 16 vCPUs (AMD EPYC), summing to 4.3 h.", "Our DFT code, PBEsol+U single point, 5 runs (13 atoms, spin-polarised): from 4 s (36 k-points, light settings) to 18 s (245 k-points) on 4 vCPUs, summing to 42 s.", "Our DFT code, PBEsol+U single point (13 atoms, 256 k-points, spin-polarised): 7 s on 16 vCPUs (AMD EPYC).", "Our DFT code, PBEsol+U search for the lowest filling of the orbitals, 2 runs (13 atoms, 16 k-points, spin-polarised, light settings): 4 to 23 s each on 4 vCPUs (AMD EPYC).", "Our DFT code, PBEsol+U relaxation (13 atoms, 100 k-points, spin-polarised, 7 steps): 16 s on 16 vCPUs (Intel Xeon).", "Our DFT code, PBEsol+U single point with band energies, 2 runs (13 atoms, 245 k-points, spin-polarised): 24 s (bands at 22 k-points) and 81 s (bands at 216 k-points) on 4 vCPUs (Intel Xeon).", "Our DFT code, PBEsol+U DFPT permittivity and Born charges with their ground state (13 atoms, 245 k-points, 384-point k-mesh for the field's response in a reduced basis, 1,440-point k-mesh for the sum of the electric susceptibility, spin-polarised): 3.6 min on one H100 GPU.", "phonopy, phonon spectrum and thermal properties from given force constants (13 atoms): 7 s on 4 vCPUs (AMD EPYC).", "phonopy, phonon density of states from given force constants (13 atoms): 5 s on 4 vCPUs (AMD EPYC).", "Together these used 69 vCPU-hours and 3.6 min of an H100."]}}